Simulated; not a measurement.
{"film": "amorphous InGaZnO₄ of low density (5.24 g/cm³)", "defect": "a proton", "series": "Protons in whole cells of amorphous In–Ga–Zn oxides, from film to film", "method": "Plane-wave PAW DFT in our DFT code, at the one k-point (¼, ¼, ¼) and at the film's own fixed lattice. r²SCAN found the structures, with the middle of a smooth cutoff at 330 eV in the searches and then at 540 eV. HSE06, DD-PBE0 and HISS are single points at those structures, at 510 eV. DD-PBE0 has 1/ε∞ = 0.307 of exact exchange, by the film's calculated ε∞, and HISS is a double range-separated hybrid. An even number of electrons was relaxed without spin, and then tested for a lower magnetic state in r²SCAN, but not in the hybrids. \"HSE06, relaxed\" has each structure converged again in HSE06. The search alone was at the k-point (½, ½, ½). A site is named by the metals about its O in the perfect film. The proton was relaxed from three starts on every O, and from more on the lower ones, with no anneal of the film. The hydride was relaxed in holes throughout the cell, and again about the lowest. A minimum or a hop wasn't kept if its atoms that move over 0.5 Å are 20 or more, and form a chain across the cell, and so join their own images. A glass can relax for good when it's disturbed. So at low or limiting minima the defect was undone and the film relaxed, and any gain of over 0.05 eV was added back there, and at each minimum that is nearer to that film than to the first. That test can miss a gain, so a low site may still owe some of its depth to one. It can also find a gain that a form hadn't taken, which puts that form too high. At −1, H was also searched throughout the cell as a hydroxyl beside two electrons that metals trap, mostly by drawing two metals together as the O between them made way. That search was at (¼, ¼, ¼), and passed over any form whose undoing left the glass itself lower. Each such form has its own correction for images. It had no hops, so how fast it arises is unknown. Hops between those minima were then tried in rounds, the likeliest to carry the flow first, by nudged elastic bands or from guessed saddles, and each saddle was converged and relaxed down both sides. It gets the lesser of their gains, and lies no lower than either. A converged elastic band also joins its own ends, at its top, and a low one that failed to was run longer, with twice the images. A band can step over a narrow saddle or a gain, or pass through a minimum or a hop that spans the cell, and so may join its ends too low. The search paired only minima whose O lie within 3.5 Å in the perfect film, and tried at most two hops between two O. But the film can shift two O together, so a last stage also allowed pairs whose O lie further apart, and any hop that was guessed to be low. It tried those that were likely to lower the way across, in up to six rounds. The long-range barrier is the top of the lowest way that was found from a site to its own periodic image, over the cell's lowest site, without the zero-point energy. The diffusivity D is that of one defect in equilibrium on the whole periodic network, as the mean of three axes. The search aims at the lowest way in any direction, so D is often that of one channel, which repeats from cell to cell. Rates are from harmonic transition-state theory with quantum modes and no thermal expansion, times Skodje and Truhlar's tunnelling factor for a parabolic barrier. A prefactor is one saddle's rate divided by exp(−barrier/kT), so it includes the zero-point energy, which the barrier leaves out. Every method's rate has r²SCAN's prefactor, in which any other mode within 15 cm⁻¹ of zero counts as 15. The modes are the whole cell's, at the search's settings. A site's share of the time includes its vibrations' free energy, and a rate from the lowest site counts only for that site's share. Only the sites and saddles that matter most were converged at 540 eV, and have their own hybrids and modes. The rest keep the search's energies, moved as those moved on average, though a hybrid can reorder them by a few tenths of an eV. A linear fit of ours, of the hybrids' energies to interatomic distances, then picked any further minima of charge +1 that a hybrid might put under the lowest, and up to three of those were converged too. One was passed over if it lay in another relaxed film, or if its own or a neighbour's undoing showed a gain in r²SCAN, or by that fit one of over half its depth in a hybrid. No value is the fit's. It also picked saddles to converge, where their assumed heights made a hybrid's way across seem too low or too high. A step's free energy is never taken as lower than that of either end. Where unconverged minima more than halved D in that way, the weightiest were converged too. A missed hop would make D too low, and a missed deeper site too high. A real film also has rarer and deeper sites than one cell, and other defects that trap, so fewer defects should move more slowly there. A formation energy has the Fermi level at the same method's conduction edge, with the atoms at rest, counts O from ½O₂ and H from ½H₂, and has Kumagai and Oba's correction for a charge's images, as the mean over the cell's converged structures at that charge. The level is the Fermi level at which the lowest forms that were found at the two charges tie, wherever they lie in the cell. It's counted from that edge, so one in the gap is negative. D at the edge is for the Fermi level at the conduction edge, if the proton freely becomes the cell's lowest hydride or, where that was searched, its lowest hydroxyl beside two trapped electrons, which are assumed not to move. It counts H's own three modes in each. A hydride can in fact hop, which may raise it by several decades where the (+1/−1) level is in the gap, while a lower form at −1 would lower it. In, Ga and Zn count as bonded to O within 2.65, 2.35 and 2.5 Å, and to H within 2.45, 2.2 and 2.25. A bond to O is broken or made if it passes that by 0.15 Å on both sides.", "film's_making": "The film is modelled by 8 cubic, periodic and stoichiometric cells of 168 atoms, with no surface and no hydrogen of their own. A learned potential cooled each from a melt, at 10 K/ps from 1,900 to 700 K, in a swollen box that it then released, which left it less dense, with wider voids. r²SCAN relaxed the cells to zero pressure, though a cube keeps a shear stress of about 1 GPa, and aged them: it put a vacancy (neutral, and +2) or a proton at each O, or a hydride beside each metal atom, relaxed, undid that and relaxed again, and kept any form that was over 0.04 eV lower with no O–O or metal–metal bond. A wider search can still find lower ones. A sputtered or ALD film isn't made so, and its structure may differ.", "known_errors": "In six cells of different compositions, r²SCAN's search went on with more starts at every O and about 70% more hops, but within its limits on which minima it pairs. That moved the barrier by at most 0.04 eV (3%), and D at 300 °C by at most 0.4 of a decade. An anneal by a learned potential, of 32 ps at up to 900 K, then led to a deeper site in two, by 0.12 and 0.18 eV (9 and 15% of the barrier, and about a decade in D), or in all six, by up to 0.5, if changes that span the cell count. In 14 cells the lowest site and the two weightiest saddles were converged again in a cell eight times as large, in r²SCAN at the lower cutoff and with no new search. The heights of 27 saddles moved by 0.12 eV (root mean square; 9% of the mean barrier), and by up to 0.3, while 1 didn't converge. None of those cells was of lowered density. Some of a site's depth in a hybrid may be a gain of the film's that r²SCAN lacks. The remaining tests were of single hops in such films. At the full cutoff and with opposite finite differences, 12 hops' r²SCAN prefactors moved by 0.08 of a decade (root mean square; 20%), but the harmonic approximation itself wasn't tested. At the same structures, 31 r²SCAN barriers differed in VASP by 0.05 eV (root mean square; 6%). Against the RPA at the same structures, 36 barriers of defects with H were on average 12% lower in r²SCAN, and 7 to 8% in HSE06 and DD-PBE0, while HISS's scattered by 12%. For 24 of bare vacancies, the root mean square difference was 5% in HSE06 and DD-PBE0, 10% in r²SCAN and 14% in HISS.", "lab_check": "For H⁺ in crystalline In₂O₃, HSE06's diffusivity at 450 °C was 6 times the measured one, within our bar of 30 times, but its activation energy was 44% (0.21 eV) too high, which misses our bar of 25%. In amorphous InGaZnO₄, HSE06's diffusivity (a geometric mean of eight cells) was off from four measured ones by a factor of 12 (from the logarithms' root mean square), within the bar of 30, being about 12 times too low at 100 °C and 19 times too high at 400. Its activation energy was 54% (0.44 eV) over the slope through those four, which misses the bar of 25%, and the other methods' were 46 to 68% over. The search was widened after the first comparison, in which HSE06 had a factor of 14 and 61%. The four are from one study, by way of a later paper's figure, of films rich in H whose ratio we took to be 1:1:1, and don't lie on one line: deuterium's slope up to 200 °C is 0.89 eV, and H's from 300 °C is 1.29. In crystalline ZnO, where we set no bar as measured slopes disagree, HSE06's diffusivity at 300 °C was about 85 times two measured ones, which traps may lower. Models of films' anneals and transistors' drift that were built on like calculations have missed their tests against measurements.", "cell": {"name": "cell 3", "atoms": "In24 Ga24 Zn24 O96", "side_Å": 13.47, "film's_density_g/cm³": 5.24, "defects_per_cm³": "4e+20"}, "search": "432 relaxations and 364 tried hops (4 of them in the last stage) gave 366 minima and 271 saddles that were kept. Of those, 7 sites and 10 tops were converged at 540 eV and kept, which in r²SCAN at 300 °C have 97% of the defect's time and 94% of the resistance. The main ones are given.", "lowest_sites": [{"site": "O 101 (In3Zn)", "hydrogen": [{"nearest_O_Å": 1.002, "next_O_Å": 1.66, "between_those_O_Å": 2.62, "nearest_O's_metals": "In at 2.14 Å (6 O), In at 2.38 Å (5 O), In at 2.44 Å (6 O)", "Bader_charge_e": 0.61}], "film's_change": {"furthest_move": "Zn by 1.51 Å", "move_over_0.5_Å": "2 Zn, 3 O and 1 In", "bonds_broken": "2 In–O and 1 Zn–O", "bonds_made": "1 In–O and 2 Zn–O"}, "over_the_lowest_eV": {"r²SCAN": 0.0, "HSE06": 0.0, "DD-PBE0": 0.0, "HISS": 0.0, "HSE06, relaxed": 0.0}, "share_of_the_defect's_time_in_r²SCAN": {"100 °C": "25%", "400 °C": "15%"}}, {"site": "O 101 (In3Zn)", "hydrogen": [{"nearest_O_Å": 0.988, "next_O_Å": 1.76, "between_those_O_Å": 2.7, "nearest_O's_metals": "In at 2.14 Å (6 O), In at 2.35 Å (5 O), In at 2.51 Å (6 O)", "Bader_charge_e": 0.6}], "film's_change": {"furthest_move": "Zn by 1.55 Å", "move_over_0.5_Å": "2 Zn, 5 O and 1 In", "bonds_broken": "3 In–O and 2 Zn–O", "bonds_made": "1 In–O and 4 Zn–O"}, "over_the_lowest_eV": {"r²SCAN": 0.03, "HSE06": 0.03, "DD-PBE0": 0.05, "HISS": 0.04, "HSE06, relaxed": 0.02}, "share_of_the_defect's_time_in_r²SCAN": {"100 °C": "56%", "400 °C": "50%"}}], "lowest_way_across_in_r²SCAN": {"steps": 19, "sites": "O 166 (In2Ga), O 164 (InGaZn), O 125 (In2Ga), O 85 (GaZn2), O 74 (In2Zn), O 138 (In2Zn), O 151 (InGa2), O 138 (In2Zn), O 166 (In2Ga)"}, "limiting_steps": [{"step": "the proton turns on its O", "top": "a saddle", "sites": ["In2Zn"], "H_moves_Å": 2.22, "film's_change": {"furthest_move": "Zn by 0.90 Å", "move_over_0.5_Å": "2 Zn and 1 O", "bonds_broken": "2 Zn–O", "bonds_made": "2 Zn–O"}, "hydrogen": [{"nearest_O_Å": 0.971, "next_O_Å": 2.3, "between_those_O_Å": 2.8, "nearest_O's_metals": "In at 2.14 Å (6 O), In at 2.17 Å (6 O)", "Bader_charge_e": 0.56}], "atoms_within_3.5_Å_of_the_moving_H_xyz": "H 0.00 0.00 0.00; O -0.22 0.74 0.58; O 1.18 -1.62 1.13; Zn -2.13 0.08 -1.01; O -0.79 -0.17 -2.29; In 0.55 -0.11 2.42; In 1.32 2.10 -0.01; O -2.12 -1.66 0.16; Zn -0.34 -2.61 0.58; O 2.50 0.80 -1.41; In 2.89 -0.76 0.29; O 2.50 0.85 1.53; O -0.04 2.76 -1.57; O -2.87 1.66 -0.44; O -1.39 -0.94 2.94; O 0.15 -3.20 -1.31; Zn -0.64 -1.97 -2.81", "imaginary_wavenumber_cm⁻¹": 76, "over_the_lowest_site_eV": {"r²SCAN": 1.01, "HSE06": 1.16, "DD-PBE0": 1.2, "HISS": 1.28, "HSE06, relaxed": 1.18}, "prefactor_from_r²SCAN's_lowest_site_THz": {"100 °C": 3.2, "200 °C": 3.2, "300 °C": 3.3, "400 °C": 3.4}, "share_of_the_network's_resistance_in_r²SCAN": {"100 °C": "54%", "400 °C": "25%"}, "sets_the_barrier_in": ["HSE06, relaxed"]}, {"step": "the proton moves to another O, with its O–H bond whole at the top", "top": "a saddle", "sites": ["GaZn2", "In2Ga"], "H_moves_Å": 1.21, "film's_change": {"furthest_move": "Zn by 0.87 Å", "move_over_0.5_Å": "1 Zn, 1 Ga and 1 O", "bonds_broken": "1 Zn–O", "bonds_made": "1 Ga–O"}, "hydrogen": [{"nearest_O_Å": 1.005, "next_O_Å": 1.65, "between_those_O_Å": 2.5, "nearest_O's_metals": "Ga at 1.89 Å (4 O), In at 2.10 Å (5 O)", "Bader_charge_e": 0.61}], "atoms_within_3.5_Å_of_the_moving_H_xyz": "H 0.00 0.00 0.00; O 0.45 -0.57 -0.70; O -1.50 0.25 0.63; Ga -1.14 -1.57 -0.90; Zn -1.61 1.70 -0.66; Zn -0.85 0.42 2.36; In 0.95 0.56 -2.39; O -0.10 2.80 -0.20; O -1.13 -2.64 0.54; O -1.09 1.10 -2.59; O -2.76 -1.05 -1.70; O 2.93 -0.19 -1.75; O 0.84 0.32 3.38", "imaginary_wavenumber_cm⁻¹": 82, "over_the_lowest_site_eV": {"r²SCAN": 1.01, "HSE06": 1.17, "DD-PBE0": 1.22, "HISS": 1.32, "HSE06, relaxed": 1.17}, "prefactor_from_r²SCAN's_lowest_site_THz": {"100 °C": 5.4, "200 °C": 4.6, "300 °C": 4.2, "400 °C": 3.9}, "share_of_the_network's_resistance_in_r²SCAN": {"100 °C": "35%", "400 °C": "30%"}, "sets_the_barrier_in": ["HSE06", "DD-PBE0", "HISS"]}, {"step": "the proton turns on its O", "top": "a saddle", "sites": ["InGa2"], "H_moves_Å": 2.55, "film's_change": {"furthest_move": "O by 0.76 Å", "move_over_0.5_Å": "1 O"}, "hydrogen": [{"nearest_O_Å": 0.973, "next_O_Å": 2.06, "between_those_O_Å": 3.02, "nearest_O's_metals": "Ga at 1.85 Å (4 O), Ga at 1.95 Å (4 O)", "Bader_charge_e": 0.59}], "atoms_within_3.5_Å_of_the_moving_H_xyz": "H 0.00 0.00 0.00; O -0.32 0.74 0.55; O 0.26 -1.79 -0.99; Ga -0.08 -0.01 2.22; In -0.02 -0.13 -2.37; Ga -0.08 2.50 -0.24; O -0.71 1.89 -1.80; O 1.73 -0.26 2.15; O 1.95 0.35 -2.14; O -0.97 -1.65 2.27; Zn 1.78 -2.41 0.18; O 1.69 2.96 -0.51", "imaginary_wavenumber_cm⁻¹": 148, "over_the_lowest_site_eV": {"r²SCAN": 1.34, "HSE06": 1.4, "DD-PBE0": 1.42, "HISS": 1.42, "HSE06, relaxed": 1.43}, "prefactor_from_r²SCAN's_lowest_site_THz": {"100 °C": 73.0, "200 °C": 81.0, "300 °C": 88.0, "400 °C": 93.0}, "share_of_the_network's_resistance_in_r²SCAN": {"100 °C": "0%", "400 °C": "11%"}}, {"step": "the proton turns on its O", "top": "a saddle", "sites": ["In2Ga"], "H_moves_Å": 2.26, "film's_change": {"furthest_move": "O by 1.21 Å", "move_over_0.5_Å": "2 O and 1 Ga", "bonds_broken": "1 Ga–O", "bonds_made": "1 In–O"}, "hydrogen": [{"nearest_O_Å": 0.967, "next_O_Å": 2.4, "between_those_O_Å": 2.98, "nearest_O's_metals": "In at 2.12 Å (4 O), In at 2.12 Å (6 O)", "Bader_charge_e": 0.56}], "atoms_within_3.5_Å_of_the_moving_H_xyz": "H 0.00 0.00 0.00; O -0.89 0.37 0.02; O 1.81 1.48 -0.56; In -1.78 -0.68 -1.58; Ga 1.90 1.13 1.25; In -1.50 0.37 2.05; Zn 1.24 0.67 -2.21; O 0.67 0.50 2.61; O -0.48 0.28 -2.87; O 2.17 -1.05 -1.87; O 1.22 -2.74 0.62; O -1.48 -2.54 -0.97; O -0.92 -1.62 2.80; O 3.15 -0.15 1.33; O -1.33 2.57 1.91; In 2.95 -1.84 -0.05", "imaginary_wavenumber_cm⁻¹": 290, "over_the_lowest_site_eV": {"r²SCAN": 1.04, "HSE06": 1.03, "DD-PBE0": 1.02, "HISS": 1.01, "HSE06, relaxed": 1.06}, "prefactor_from_r²SCAN's_lowest_site_THz": {"100 °C": 4.1, "200 °C": 4.5, "300 °C": 4.9, "400 °C": 5.2}, "share_of_the_network's_resistance_in_r²SCAN": {"100 °C": "0%", "400 °C": "2%"}, "sets_the_barrier_in": ["r²SCAN"]}], "long-range_barrier_eV": {"r²SCAN": 1.04, "HSE06": 1.17, "DD-PBE0": 1.22, "HISS": 1.32, "HSE06, relaxed": 1.18}, "its_range_across_methods": {"eV": 0.28, "percent_of_their_mean": 24}, "that_barrier_plus_the_lowest_site's_formation_energy_eV": {"r²SCAN": -0.22, "HSE06": -0.01, "DD-PBE0": 0.54, "HISS": 0.44, "HSE06, relaxed": 0.06}, "level_(+1/−1)_between_the_lowest_forms,_with_H⁻_alone_at_−1,_from_the_conduction_edge_eV": {"r²SCAN": 0.83, "HSE06": 0.68, "DD-PBE0": 0.2, "HISS": 0.43, "HSE06, relaxed": 0.63}, "that_level_with_the_lower_of_H⁻_and_a_hydroxyl_beside_two_trapped_electrons_eV": {"r²SCAN": 0.43, "HSE06": 0.22, "DD-PBE0": -0.29, "HISS": -0.09, "HSE06, relaxed": 0.17}, "methods_agree_on_that_one's_sign": false, "diffusivity": {"100 °C": {"log10_of_D_in_cm²/s": {"r²SCAN": -16.2, "HSE06": -18.2, "DD-PBE0": -18.7, "HISS": -19.6, "HSE06, relaxed": -18.5}, "range_in_decades": 3.3, "log10_of_D_at_the_edge": {"r²SCAN": -16.2, "HSE06": -18.2, "DD-PBE0": -26.3, "HISS": -21.6, "HSE06, relaxed": -18.5}, "proton's_over_deuteron's_in_r²SCAN": 1.2}, "200 °C": {"log10_of_D_in_cm²/s": {"r²SCAN": -13.5, "HSE06": -15.0, "DD-PBE0": -15.3, "HISS": -15.8, "HSE06, relaxed": -15.2}, "range_in_decades": 2.3, "log10_of_D_at_the_edge": {"r²SCAN": -13.5, "HSE06": -15.0, "DD-PBE0": -21.1, "HISS": -17.3, "HSE06, relaxed": -15.2}, "proton's_over_deuteron's_in_r²SCAN": 1.2}, "300 °C": {"log10_of_D_in_cm²/s": {"r²SCAN": -11.7, "HSE06": -12.8, "DD-PBE0": -13.0, "HISS": -13.4, "HSE06, relaxed": -13.0}, "range_in_decades": 1.8, "log10_of_D_at_the_edge": {"r²SCAN": -11.7, "HSE06": -12.8, "HSE06, relaxed": -13.0}, "proton's_over_deuteron's_in_r²SCAN": 1.2}, "400 °C": {"log10_of_D_in_cm²/s": {"r²SCAN": -10.3, "HSE06": -11.2, "DD-PBE0": -11.4, "HISS": -11.7, "HSE06, relaxed": -11.4}, "range_in_decades": 1.4, "log10_of_D_at_the_edge": {"r²SCAN": -10.3, "HSE06": -11.2, "DD-PBE0": -15.2, "HISS": -12.6, "HSE06, relaxed": -11.4}, "proton's_over_deuteron's_in_r²SCAN": 1.2}}, "Arrhenius_fit_of_D": {"activation_energy_eV": {"r²SCAN": 0.98, "HSE06": 1.16, "DD-PBE0": 1.21, "HISS": 1.3, "HSE06, relaxed": 1.18}, "log10_of_D0_in_cm²/s": {"r²SCAN": -3.0, "HSE06": -2.6, "DD-PBE0": -2.3, "HISS": -2.0, "HSE06, relaxed": -2.6}}, "notes": ["The defect was undone at 38 minima of charge +1, and the film gained under 0.05 eV at each."], "run_times": ["rough r²SCAN relaxations of a search, in our DFT code, 41 runs (168 atoms): 53 to 406 s each on 4 vCPUs (AMD EPYC, Intel Xeon).", "rough r²SCAN searches for saddles, from guesses or nudged elastic bands, with their descents, in our DFT code, 120 runs (169 atoms): 581 to 7,862 s each on 4 vCPUs (AMD EPYC, Intel Xeon).", "rough r²SCAN searches for saddles, from guesses or nudged elastic bands, with their descents, in our DFT code, 4 runs (169 atoms): 154 to 424 s each on 8 vCPUs (AMD EPYC, Intel Xeon).", "rough r²SCAN relaxations of a search, in our DFT code, 3 runs (168 atoms): 72 to 106 s each on 8 vCPUs (AMD EPYC).", "r²SCAN relaxation and single point, in our DFT code, 7 runs (169 atoms): 12 to 20 s each on one H200.", "single points in HSE06, DD-PBE0, HISS, with the search for lower states, in our DFT code, 16 runs (169 atoms): 39 to 69 s each on one H200.", "HSE06 relaxation and single point, in our DFT code, 7 runs (169 atoms): 24 to 35 s each on one H200.", "the whole cell's rough r²SCAN force constants, by finite differences, in our DFT code, 16 runs (169 atoms): 122 to 184 s each on one H200.", "r²SCAN saddle search and single point, in our DFT code, 9 runs (169 atoms): 14 to 26 s each on one H200.", "HSE06 saddle search and single point, in our DFT code, 9 runs (169 atoms): 32 to 41 s each on one H200.", "the molecule H₂ in each method, in our DFT code (2 atoms): 47 s on one H200.", "r²SCAN saddle search and single point, in our DFT code (169 atoms): 276 s on 8 vCPUs (AMD EPYC).", "single points in HSE06, DD-PBE0, HISS, with the search for lower states, in our DFT code (169 atoms): 78 s on one H100.", "HSE06 saddle search and single point, in our DFT code (169 atoms): 32 s on one H100.", "the whole cell's rough r²SCAN force constants, by finite differences, in our DFT code (169 atoms): 146 s on one H100."]}